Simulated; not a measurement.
{"material": "Pb(111) on NbC(001) (rock salt structure)", "family": "metal films on conducting carbides and nitrides", "design": {"metal": "Pb(111)", "substrate": "NbC(001)"}, "interface": "Pb(111) on NbC(001) (rock salt structure)", "metal_structure": "fcc", "model": "A clean film on a clean face, at 0 K. It is strained to a common cell with at least six of its atoms to a layer, and never to a smaller one or a multiple of that, even where the two lattices match, so it usually meets the face at many different sites. The work of adhesion is the work to part them, or twice the metal's surface energy if that is less. The contact angle follows from it by the Young–Dupré equation.", "method": "r²SCAN+rVV10 with PAW at 450 eV, in the DFT code. The learned potential PET-MAD searched for the face's reconstruction and the film's placing, and DFT relaxed the lowest that it found, with the ceramic's lower half held and the film's outer layers rigid. There is no dipole correction. Each material's crystal and surface energy, and an insulator's band edges, were calculated once beforehand, and aren't among this design's timed runs.", "check_against_measurements": {"summary": "The work of adhesion was compared with published wetting, mostly read at second hand (Samsonov 1980, Xiao 1996, Nicholas 1998, Frage 2002, and others). Nearly all is of liquid drops, whose works were divided by 0.78, the median ratio of the liquids' measured tensions to the calculated surface energies. Only six pairs on these crystals were scored, too few for a verdict. Changes between Ag, Cu, Co and Ni on TiN were 0.89 J/m² off, against 1.68 for predicting none. The one change of substrate was 2.7 J/m² off, against a single doubtful angle for Co on ZrN, so the least change is supported only for a change of metal. On TiN and TiC, Ag, Cu, Co and Sn came out 0.5 to 1.2 J/m² too high. Pairs that reacted in the laboratory or were disputed were left out, though some are allowed here, such as Co on TiC. The angle was not scored, and the height is unchecked. Those six are all on the rock salt structure. Two that were found later, Cu on Mo₂C and Ag on Ti₂SnC, were missed by 0.1 and 0.2 J/m². The second was calculated to wet fully, so its value is just twice silver's surface energy. The other structures are unchecked, as are films of Sb, Bi and compounds.", "properties": {"work of adhesion": {"bar": "missed, with an error in a change of 1.30 J/m² where at most 0.45 was allowed, on 4 independent changes where 8 were needed", "least_change_taken_as_resolved": "1.5 J/m²"}}}, "work_of_adhesion_J_per_m2": 0.93, "work_to_part_J_per_m2": 1.02, "work_to_part_before_sides_relax_J_per_m2": 1.16, "work_to_part_by_PET_MAD_J_per_m2": 0.52, "given_back_as_sides_relax_J_per_m2": {"film": 0.07, "ceramic": 0.07}, "contact_angle_degrees": 0, "metal_surface_energy_J_per_m2": 0.47, "ceramic_surface_energy_mean_of_both_faces_J_per_m2": 1.97, "first_layer_above_highest_ceramic_atom_angstrom": 2.74, "first_layer_to_nearest_ceramic_atom": {"Pb–Nb": {"least_angstrom": 3.33, "mean_angstrom": 3.37, "film_atoms": 9, "film_atoms_near_the_least": 9, "near_means_within_angstrom": 0.35}, "Pb–C": {"least_angstrom": 2.61, "mean_angstrom": 2.89, "film_atoms": 9, "film_atoms_near_the_least": 5, "near_means_within_angstrom": 0.35}}, "in_the_top_angstrom_of_a_cell_of_the_bare_face": "1 C and 1 Nb", "area_angstrom2": 100.1, "film_principal_strains": [0.0431, 0.0038], "angle_as_laid_between_film_shortest_in_plane_bond_and_face_shortest_repeat_degrees": 0.0, "k_mesh": [4, 2, 1], "structure_relaxed_by_PET_MAD": {"cell_angstrom": [[-6.329, 0.0, 0.0], [-3.165, -15.823, 0.0], [0.0, 0.0, 29.222]], "elements": ["Nb", "Nb", "Nb", "Nb", "Nb", "Nb", "Nb", "Nb", "Nb", "Nb", "C", "C", "C", "C", "C", "C", "C", "C", "C", "C", "Nb", "Nb", "Nb", "Nb", "Nb", "Nb", "Nb", "Nb", "Nb", "Nb", "C", "C", "C", "C", "C", "C", "C", "C", "C", "C", "Nb", "Nb", "Nb", "Nb", "Nb", "Nb", "Nb", "Nb", "Nb", "Nb", "C", "C", "C", "C", "C", "C", "C", "C", "C", "C", "Nb", "Nb", "Nb", "Nb", "Nb", "Nb", "Nb", "Nb", "Nb", "Nb", "C", "C", "C", "C", "C", "C", "C", "C", "C", "C", "Pb", "Pb", "Pb", "Pb", "Pb", "Pb", "Pb", "Pb", "Pb", "Pb", "Pb", "Pb", "Pb", "Pb", "Pb", "Pb", "Pb", "Pb", "Pb", "Pb", "Pb", "Pb", "Pb", "Pb", "Pb", "Pb", "Pb", "Pb", "Pb", "Pb", "Pb", "Pb", "Pb", "Pb", "Pb", "Pb"], "positions_angstrom": [[-4.747, -11.076, 5.676], [-4.747, -7.912, 5.676], [-4.747, -4.747, 5.676], [-4.747, -1.583, 5.676], [-7.912, -11.076, 5.676], [-1.583, -7.912, 5.676], [-1.583, -4.747, 5.676], [-1.583, -1.583, 5.676], [-4.747, -14.241, 5.676], [-7.912, -14.241, 5.676], [-6.33, -9.495, 5.5], [-6.33, -6.33, 5.5], [-6.33, -3.166, 5.5], [-0.001, -0.001, 5.5], [-3.165, -9.495, 5.5], [-3.165, -6.33, 5.5], [-3.165, -3.166, 5.5], [-3.165, -0.001, 5.5], [-6.33, -12.659, 5.5], [-3.165, -12.659, 5.5], [-6.329, -12.658, 7.774], [-6.329, -9.494, 7.774], [-6.329, -6.329, 7.774], [-6.329, -3.164, 7.774], [-3.164, -12.658, 7.774], [-3.164, -9.494, 7.774], [-3.164, -6.329, 7.774], [-3.164, -3.164, 7.774], [-3.164, 0.0, 7.774], [0.0, 0.0, 7.774], [-4.747, -11.076, 7.774], [-4.747, -7.911, 7.774], [-4.747, -4.747, 7.774], [-4.747, -1.582, 7.774], [-7.911, -11.076, 7.774], [-1.582, -7.911, 7.774], [-1.582, -4.747, 7.774], [-1.582, -1.582, 7.774], [-4.747, -14.24, 7.774], [-7.911, -14.24, 7.774], [-4.748, -11.076, 9.981], [-4.748, -7.911, 9.984], [-4.748, -4.746, 9.98], [-4.746, -1.581, 9.974], [-7.905, -11.075, 9.974], [-1.576, -7.911, 9.974], [-1.576, -4.747, 9.974], [-1.578, -1.581, 9.973], [-4.746, -14.24, 9.974], [-7.907, -14.24, 9.973], [-6.323, -9.496, 10.037], [-6.324, -6.331, 10.037], [-6.325, -3.165, 10.034], [0.002, -0.0, 10.031], [-3.166, -9.495, 10.036], [-3.166, -6.331, 10.036], [-3.164, -3.167, 10.033], [-3.162, -0.003, 10.031], [-6.325, -12.661, 10.034], [-3.164, -12.659, 10.033], [-6.345, -12.664, 12.14], [-6.352, -9.496, 12.145], [-6.352, -6.324, 12.146], [-6.346, -3.157, 12.139], [-3.147, -12.659, 12.134], [-3.138, -9.494, 12.138], [-3.138, -6.329, 12.137], [-3.146, -3.164, 12.133], [-3.164, -0.004, 12.131], [-6.329, 0.005, 12.132], [-4.746, -11.081, 12.32], [-4.746, -7.913, 12.32], [-4.746, -4.745, 12.32], [-4.747, -1.584, 12.327], [-7.911, -11.082, 12.32], [-7.911, -7.913, 12.315], [-1.583, -4.744, 12.321], [-1.582, -1.58, 12.33], [-4.747, -14.242, 12.327], [-7.911, -14.247, 12.33], [-7.887, -9.742, 15.226], [-11.081, -7.915, 14.881], [-7.885, -6.081, 15.227], [-7.893, -13.312, 15.131], [-11.074, -11.313, 14.897], [-7.9, -16.869, 14.982], [-11.064, -14.78, 14.982], [-14.238, -20.34, 14.895], [-11.052, -18.329, 15.128], [-9.918, -9.671, 18.052], [-6.784, -7.92, 17.966], [-9.916, -6.166, 18.052], [-9.92, -13.168, 18.024], [-6.78, -11.49, 17.984], [-9.93, -16.656, 17.992], [-13.096, -15.004, 17.988], [-9.94, -20.171, 17.984], [-13.082, -18.492, 18.022], [-11.886, -9.666, 20.862], [-8.722, -7.908, 20.862], [-5.557, -6.15, 20.862], [-11.886, -13.182, 20.862], [-8.722, -11.424, 20.862], [-11.886, -16.698, 20.862], [-8.722, -14.94, 20.862], [-11.886, -20.214, 20.862], [-8.722, -18.456, 20.862], [-7.667, -9.666, 23.722], [-10.831, -7.908, 23.722], [-7.667, -6.15, 23.722], [-7.667, -13.182, 23.722], [-10.831, -11.424, 23.722], [-7.667, -16.698, 23.722], [-10.831, -14.94, 23.722], [-13.996, -20.214, 23.722], [-10.831, -18.456, 23.722]]}, "structure_relaxed_by_DFT": {"cell_angstrom": [[-6.329, 0.0, 0.0], [-3.165, -15.823, 0.0], [0.0, 0.0, 29.222]], "elements": ["Nb", "Nb", "Nb", "Nb", "Nb", "Nb", "Nb", "Nb", "Nb", "Nb", "C", "C", "C", "C", "C", "C", "C", "C", "C", "C", "Nb", "Nb", "Nb", "Nb", "Nb", "Nb", "Nb", "Nb", "Nb", "Nb", "C", "C", "C", "C", "C", "C", "C", "C", "C", "C", "Nb", "Nb", "Nb", "Nb", "Nb", "Nb", "Nb", "Nb", "Nb", "Nb", "C", "C", "C", "C", "C", "C", "C", "C", "C", "C", "Nb", "Nb", "Nb", "Nb", "Nb", "Nb", "Nb", "Nb", "Nb", "Nb", "C", "C", "C", "C", "C", "C", "C", "C", "C", "C", "Pb", "Pb", "Pb", "Pb", "Pb", "Pb", "Pb", "Pb", "Pb", "Pb", "Pb", "Pb", "Pb", "Pb", "Pb", "Pb", "Pb", "Pb", "Pb", "Pb", "Pb", "Pb", "Pb", "Pb", "Pb", "Pb", "Pb", "Pb", "Pb", "Pb", "Pb", "Pb", "Pb", "Pb", "Pb", "Pb"], "positions_angstrom": [[-4.747, -11.076, 5.676], [-4.747, -7.912, 5.676], [-4.747, -4.747, 5.676], [-4.747, -1.583, 5.676], [-7.912, -11.076, 5.676], [-1.583, -7.912, 5.676], [-1.583, -4.747, 5.676], [-1.583, -1.583, 5.676], [-4.747, -14.241, 5.676], [-7.912, -14.241, 5.676], [-6.33, -9.495, 5.5], [-6.33, -6.33, 5.5], [-6.33, -3.166, 5.5], [-0.001, -0.001, 5.5], [-3.165, -9.495, 5.5], [-3.165, -6.33, 5.5], [-3.165, -3.166, 5.5], [-3.165, -0.001, 5.5], [-6.33, -12.659, 5.5], [-3.165, -12.659, 5.5], [-6.329, -12.658, 7.774], [-6.329, -9.494, 7.774], [-6.329, -6.329, 7.774], [-6.329, -3.164, 7.774], [-3.164, -12.658, 7.774], [-3.164, -9.494, 7.774], [-3.164, -6.329, 7.774], [-3.164, -3.164, 7.774], [-3.164, 0.0, 7.774], [0.0, 0.0, 7.774], [-4.747, -11.076, 7.774], [-4.747, -7.911, 7.774], [-4.747, -4.747, 7.774], [-4.747, -1.582, 7.774], [-7.911, -11.076, 7.774], [-1.582, -7.911, 7.774], [-1.582, -4.747, 7.774], [-1.582, -1.582, 7.774], [-4.747, -14.24, 7.774], [-7.911, -14.24, 7.774], [-4.748, -11.087, 9.98], [-4.756, -7.906, 9.985], [-4.746, -4.745, 9.981], [-4.744, -1.574, 9.973], [-7.904, -11.069, 9.969], [-1.568, -7.914, 9.971], [-1.577, -4.746, 9.969], [-1.58, -1.589, 9.967], [-4.744, -14.239, 9.973], [-7.909, -14.241, 9.967], [-6.324, -9.497, 10.044], [-6.332, -6.324, 10.044], [-6.325, -3.162, 10.04], [-0.001, -0.001, 10.036], [-3.164, -9.49, 10.042], [-3.156, -6.332, 10.042], [-3.163, -3.163, 10.04], [-3.158, 0.002, 10.037], [-6.334, -12.66, 10.04], [-3.155, -12.657, 10.039], [-6.331, -12.674, 12.152], [-6.334, -9.502, 12.16], [-6.334, -6.32, 12.16], [-6.331, -3.148, 12.152], [-3.153, -12.663, 12.145], [-3.15, -9.497, 12.145], [-3.149, -6.325, 12.146], [-3.152, -3.159, 12.146], [-3.158, -0.004, 12.144], [-6.326, 0.008, 12.144], [-4.74, -11.074, 12.259], [-4.74, -7.91, 12.262], [-4.74, -4.748, 12.26], [-4.74, -1.584, 12.252], [-7.906, -11.079, 12.241], [-7.906, -7.911, 12.239], [-1.577, -4.742, 12.24], [-1.576, -1.576, 12.244], [-4.74, -14.236, 12.255], [-7.905, -14.245, 12.245], [-7.998, -9.662, 15.129], [-11.129, -7.928, 14.872], [-7.995, -6.151, 15.132], [-7.979, -13.186, 15.088], [-11.123, -11.398, 14.895], [-7.973, -16.762, 14.956], [-11.116, -14.914, 14.98], [-14.3, -20.278, 14.895], [-11.136, -18.462, 15.09], [-10.073, -9.671, 17.908], [-6.863, -7.905, 17.817], [-10.074, -6.182, 17.908], [-10.078, -13.161, 17.874], [-6.874, -11.449, 17.824], [-10.056, -16.666, 17.843], [-13.22, -14.987, 17.842], [-10.039, -20.19, 17.828], [-13.238, -18.504, 17.879], [-12.043, -9.663, 20.607], [-8.879, -7.905, 20.607], [-5.714, -6.147, 20.607], [-12.043, -13.179, 20.607], [-8.879, -11.421, 20.607], [-12.043, -16.696, 20.607], [-8.879, -14.938, 20.607], [-12.043, -20.212, 20.607], [-8.879, -18.454, 20.607], [-7.824, -9.663, 23.467], [-10.988, -7.905, 23.467], [-7.824, -6.147, 23.467], [-7.824, -13.179, 23.467], [-10.988, -11.421, 23.467], [-7.824, -16.696, 23.467], [-10.988, -14.938, 23.467], [-14.153, -20.212, 23.467], [-10.988, -18.454, 23.467]]}, "work_of_adhesion_is_capped": "The calculated work to part is larger than the metal's own work of cohesion, so the work of adhesion is the latter. The work to part is the interface's, and a margin of under about 0.1 J/m² doesn't settle which would break first.", "run_times": ["search of a film's placings with PET-MAD (116 atoms): 52 s on 16 vCPUs (AMD EPYC).", "r²SCAN+rVV10 relaxation of a slab, 5 runs (36 to 116 atoms): 61 to 2,863 s each on 16 vCPUs (AMD EPYC, Intel Xeon)."]}